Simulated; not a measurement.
{"formula": "Cs2O", "space_group": "R-3m", "property": "point defect", "of": {"defect": "N on O's site"}, "method": {"name": "HSE06 supercell at one k-point, with the atoms held where r²SCAN+rVV10 left them after a search in PBEsol, and corrected for its size", "program": "VASP 6.6.1, with our DFT code for the band gap and the permittivities, and pydefect 0.10.1 for the correction"}, "notes": ["Charges from +3 to −1 were calculated, in a supercell of 48 atoms whose images lie 11.5 Å apart. There, at one mean-value k-point, away from Γ, VASP relaxed 22 defect structures with PBEsol, and then, with r²SCAN+rVV10, the best at each charge that the defect held. A relaxation stops, often at its first step in the second functional, once it is predicted to gain under 4 meV more in the first or 8 meV in the second, and that gain is counted. One that runs out of steps may have up to 50 meV left. The size correction (after Kumagai and Oba) uses a static permittivity of 5.5 to 13.6 by axis.", "Only the nearest neighbours are listed, so longer bonds may be left out.", "The remaining notes are on the crystal's structure and ground state.", "The gap in r²SCAN+rVV10 is typically 20 to 30% too narrow, by our tests."], "caution": "Some of these results are doubtful; see the notes after them.", "structure": {"cell": {"a": 4.132, "c": 19.421}, "sites": [["Cs", "6c", 0, 0, 0.2553], ["O", "3a", 0, 0, 0]], "relaxed_in": "r²SCAN+rVV10", "starting_structure": "a measured one from the Crystallography Open Database"}, "values": {"host_band_gap_eV": 2.26, "transition_levels": [{"charges": "+2/0", "above_valence_band_eV": 1.4, "below_conduction_band_eV": 0.86}]}, "ground_state": {"method": "r²SCAN+rVV10", "program": "our DFT code", "energy_above_hull_meV_per_atom": 0, "magnetic_order": "none"}, "notes_on_the_results": {"notes": ["VASP then ran HSE06 on five of the defect's structures and on the perfect cell, with the atoms held. Those are the states that were stable in r²SCAN or might become so, and the hybrid hasn't tested any other charge. The valence-band top is the perfect cell's highest level, moved by r²SCAN's step from its k-point to the true top, and the gap of 2.3 eV is HSE06's by our DFT code.", "As the Fermi level rises through the gap, the defect's charge goes from +2 to 0. (+2/0) lies 1.40 eV above the valence-band top and 0.86 eV below the conduction-band bottom. It takes more than one electron at once (negative U), and there the charge +1 lies 0.38 eV higher. No negative state was found to be stable in the gap (though the crossing (0/−1) lies only 0.26 eV inside the conduction band).", "Counting from the valence-band top, the study from r²SCAN+rVV10's energies, in the same gap, has (+2/0) at 1.25 eV.", "At a charge of 0, with one unpaired electron and 88% of the atoms' spin on one N, it has 6 Cs at 2.74 to 3.01 Å, where O had 6 Cs at 2.83 Å. At a charge of +2, with one unpaired electron and 95% of the atoms' spin on one N and one O, it has 1 O at 1.36 Å and 4 Cs at 2.85 to 3.00 Å, where O had 6 Cs at 2.83 Å (of which 2 Cs are now 3.46 Å away), and lies 0.9 Å off the site, and one O atom has moved 1.9 Å towards the defect's site.", "At a charge of +3, HSE06 leaves a force of 2.1 eV/Å, net of any in the perfect cell, on an atom of a localised state that misses being stable by 0.37 eV, so that state might gain up to some tenths of an eV by relaxing."], "on_the_method": {"known_error": "Only two deep acceptors' levels were checked, which were 0.06 and 0.13 eV deeper than measured."}}, "run_times": {"this_property": ["Our DFT code, r²SCAN single point, 2 runs (3 atoms): 4 s (108 k-points) and 6 s (500 k-points) on 4 vCPUs (AMD EPYC).", "Our DFT code, r²SCAN single point with band energies, 3 runs (3 atoms, 108 k-points): from 4 s (bands at 11 k-points) to 5 s (bands at 19 k-points) on 4 vCPUs (AMD EPYC), summing to 14 s.", "Our DFT code, HSE06 single point with band energies (3 atoms, 108 k-points, bands at 1 k-point): 6 s on 16 vCPUs (AMD EPYC).", "Our DFT code, r²SCAN single point with band energies (3 atoms, 196 k-points, bands at 4 k-points): 3 s on 4 vCPUs (AMD EPYC 9R45).", "Our DFT code, r²SCAN DFPT Γ-point phonons, permittivity and Born charges with their ground state (3 atoms, 196 k-points, further k-points of its own for the field's response): 29 s on 4 vCPUs (Intel Xeon Platinum 8488C).", "pydefect, finite-size charge corrections, 28 runs: 1 to 3 s each on 4 vCPUs, summing to 56 s.", "Its runs, timed or not, include those on the perfect crystal, and the semilocal search for the defect's structures."]}}